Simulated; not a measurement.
{"formula": "KLaPdO3", "space_group": "C2/m", "property": "band gap under pressure", "method": {"name": "r²SCAN, from cells of slightly less and more volume with the shape and atoms relaxed, at 0 K", "program": "dft", "known_error": "In our tests of r²SCAN on nine mostly stiff crystals without moments, the gap's dE/d ln V was on average 1.0 eV from the measured one and its dE/dP 7 meV per GPa, though a soft crystal's error per GPa can be many times that."}, "caution": "Some of these results are doubtful; see the notes after them.", "structure": {"cell": {"a": 13.437, "b": 3.987, "c": 7.455, "beta": 105.69}, "sites": [["K", "4i", 0.1415, 0, 0.0654], ["La", "4i", 0.1504, 0, 0.5843], ["Pd", "4i", 0.4935, 0, 0.728], ["O", "4i", 0.0069, 0, 0.3028], ["O", "4i", 0.3338, 0, 0.6375], ["O", "4i", 0.3492, 0, 0.2132]], "relaxed_in": "r²SCAN", "starting_structure": "a measured one from the Crystallography Open Database"}, "values": {"gap_slope_with_pressure_meV_per_GPa": 2.3, "gap_slope_with_log_volume_eV": -0.15, "least_direct_gap_slope_with_log_volume_eV": -0.79, "hydrostatic_bulk_modulus_GPa": 67.8}, "ground_state": {"method": "r²SCAN", "program": "dft", "energy_above_hull_meV_per_atom": 0, "band_gap_eV": 0.69, "magnetic_order": "none"}, "notes_on_the_results": {"notes": ["With 2% less and more volume (steps of 0.02 in ln V), and the shape and atoms relaxed, the pressure changes by +1.43 and −1.29 GPa, which is a bulk modulus of 67.8 GPa. Each 1% of volume changes a by 0.17%, b by 0.13% and c by 0.68%, and the angles too.", "The r²SCAN gap changes by +3 meV when squeezed and by −3 meV when stretched, so dE/d ln V is −0.15 eV and dE/dP is 2.3 meV per GPa.", "The least direct gap changes by +15 meV when squeezed and by −16 meV when stretched, so its dE/d ln V is −0.79 eV and its dE/dP is 11.7 meV per GPa.", "A slope of under 1 eV in the volume is within the method's error, so even its sign is unsure.", "The remaining notes are on the crystal's structure and ground state.", "In our tests on compounds of Rh, Ir, Pd, Pt or Au with oxygen or a halogen, so narrow a gap in r²SCAN was typically 45 to 65% narrower than HSE06's, which may itself be too wide."]}, "run_times": {"this_property": ["r²SCAN relaxation in a fixed cell, 7 runs (12 atoms, 225 k-points): from 12 s (3 steps) to 23 s (5 steps) on 16 vCPUs (AMD EPYC), summing to 2.0 min.", "r²SCAN single point with band energies, 3 runs (12 atoms): from 7 s (128 k-points, bands at 59 k-points) to 9 s (120 k-points, bands at 59 k-points) on 16 vCPUs (AMD EPYC), summing to 25 s.", "Together these used 39 vCPU-minutes."]}}